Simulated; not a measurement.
{"formula": "La2VAgN", "space_group": "P4/mmm", "property": "orbital make-up of the electronic states", "method": {"name": "r²SCAN, with Löwdin's projections of the states", "program": "our DFT code", "known_error": "In our tests on 61 crystals, our DFT code and VASP agreed within 0.05 eV on a centre and 1 point on a share nine times in ten, but another choice of orbitals often changes a share by 10 to 60% of itself, and typically moves a centre by 0.1 eV, or by 0.3 for an early metal's d and 0.7 for a metal's p."}, "notes": ["Our DFT code projects the states on free atoms' orbitals, made orthogonal by Löwdin's method, and our own script averages over energy, so counts and shares are approximate.", "A shell's centre is the mean energy of the middle 80% of its filled states, over all its element's atoms, and its marks are the means around their 10% and 90% points. Its count includes its share of the bonds, so a formally empty shell has one too.", "What a shell has below the lowest energy that is counted, as in the 2s bands of N, O and F, is left out, so its count can be short.", "Energies are from the Fermi level, and states are counted down to −12 eV. A shell may have gaps between its marks, so its centre is a mean and needn't be a level. Weight in a distant band can pull a mark far out, and the centre too.", "Densities of states are of both spins, and are converged to about 5%, except beside narrow peaks and in dips. Those at the Fermi level are averaged over about 0.1 eV, so beside a steep edge they take in its tail.", "The rest of the states lies in shells that aren't named, such as most elements' outer s, or in no orbital, as between the atoms. Most metals' empty p shells aren't projected on, so their neighbours' counts and shares take in part of that weight.", "The d shell of La is wide enough to take in part of the neighbours' states, so its weight in the filled states and at the Fermi level can be too high.", "The f shell of La is empty in the free atom, so its count is mixed in from other states, and its weight in the filled states and at the Fermi level depends much on the projection.", "The remaining notes are on the crystal's structure and ground state.", "r²SCAN can give a metal moments that are too large, or that the real one lacks, and can choose the wrong order."], "structure": {"cell": {"a": 5.336, "c": 3.883}, "sites": [["La", "2e", 0, 0.5, 0.5], ["V", "1a", 0, 0, 0], ["Ag", "1c", 0.5, 0.5, 0], ["N", "1b", 0, 0, 0.5]], "relaxed_in": "r²SCAN", "starting_structure": "a calculated one from the Alexandria database"}, "values": {"filled_shells": {"La 5d": {"electrons_per_atom": 2.1, "centre_eV": -1.88, "lower_mark_eV": -4.7, "upper_mark_eV": -0.3}, "La 4f": {"electrons_per_atom": 0.2, "centre_eV": -1.96, "lower_mark_eV": -4.7, "upper_mark_eV": -0.3}, "V 3d": {"electrons_per_atom": 3.6, "centre_eV": -1.64, "lower_mark_eV": -4.4, "upper_mark_eV": -0.5}, "Ag 4d": {"electrons_per_atom": 9.7, "centre_eV": -4.95, "lower_mark_eV": -5.1, "upper_mark_eV": -4.8}, "N 2p": {"electrons_per_atom": 4.1, "centre_eV": -3.91, "lower_mark_eV": -5.2, "upper_mark_eV": -2.9}}, "states_at_the_fermi_level_per_eV_per_atom": 0.48, "mean_states_per_eV_per_atom_in_ranges_from_the_fermi_level": {"−1.5 to 0 eV": 0.77, "−0.3 to 0 eV": 0.45, "0 to 0.3 eV": 0.52, "0 to 1.5 eV": 0.84}, "shares_at_the_fermi_level_percent": {"La 5d": 50, "V 3d": 22, "La 4f": 5, "Ag 4d": 3, "N 2p": 1, "the rest": 17}, "states_at_the_fermi_level_per_eV_per_atom_of_its_element": {"La 5d": 0.6, "La 4f": 0.065, "V 3d": 0.54, "Ag 4d": 0.073, "N 2p": 0.03}}, "ground_state": {"method": "r²SCAN", "program": "our DFT code", "energy_above_hull_meV_per_atom": 35, "magnetic_order": "ferromagnetic"}, "notes_on_the_results": {"notes": ["Within 1.5 eV of the Fermi level the density of states, per eV and atom and averaged over about 0.1 eV, is highest (1.50) at the upper end of that range. Within 1.5 eV of the Fermi level it is lowest (0.45) at −0.15 eV."]}, "run_times": {"this_property": ["Our DFT code, r²SCAN single point with density of states (5 atoms, 441 k-points, 2,448-point k-mesh for the density of states, spin-polarised): 17 s on 16 vCPUs (Intel Xeon)."]}}